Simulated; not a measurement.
{"step": "MoO2I2* → MoO2I* + I*", "covered_by": "B*, 18 in the cell, or 16.2 a nm²", "face": "Mo(321)", "about": "Part of a network of reactions for the thermal atomic layer deposition of Mo on itself. The slab was cut from the crystal at rev-vdW-DF2's lattice (a = 3.149 Å), and is 8.2 Å thick, with its lowest 45% of atoms held. It has narrow (110) terraces, between close-packed steps. In rev-vdW-DF2's tests of this slab with Cl, CO and an adatom, a finer k-mesh than the energies' moved an energy of adsorption by up to 0.02 eV (0.9%), a wider cell (where the site was the same) by 0.010 eV (0.5%), and more held layers by 0.007 eV (0.4%), where the percentages are of those energies' mean size.", "method": "Plane-wave PAW DFT in our DFT code. rev-vdW-DF2 made the structures and vibrations, from starts that learned potentials proposed, and r²SCAN+rVV10, optB88-vdW and RPBE are single points on those structures. optB88-vdW is close kin to rev-vdW-DF2, so their agreement shows little. RPBE has no dispersion, so it binds large fragments too weakly, to the slab and to each other. A star marks what is adsorbed. Energies are electronic, with no zero-point energy unless they say so. PET-MAD ran with D3 dispersion. The slab is Mo66, with its lowest 30 atoms held, in a cell of 1.11 nm² by 25 Å, with a dipole correction. Its k-mesh is 2×2 shifted for structures and 3×3 for energies, which are extrapolated from a Gaussian smearing of 0.2 eV. Each energy had a search for lower electronic states. rev-vdW-DF2's also tested for a magnet, and the other methods have spin only where it found one. In a bond or a structure the slab's atoms are marked (s) and the layer's (l), and z is from the slab's highest atom under the layer alone. Atoms count as bonded within 1.22 times the sum of their covalent radii plus 0.1 Å, and hollows of different stacking aren't told apart. Wavenumbers are with the slab held still, so by the reduced mass the stretch of a bond to one of its atoms is too low, by up to about half where that atom is much the lighter. The layer is held still too, so the stretch of a heavy atom's bond to one of its light atoms can be several times too low. The layer serves as the surface. Its atoms stay near their places in the lowest arrangement found in which all touch the slab, and none of the slab's moves by over about 1.8 Å. Each energy is taken against that layer alone. Whatever the equation names is added to the whole layer. Whether such a layer would form, or last at a process's temperature, isn't tested here. Each reactant and product is at its lowest found, in a cell of its own with the whole layer.", "the_layer_alone_in_rev-vdW-DF2": {"copies_by_their_bonds": {"B to 3 Mo": 10, "B to 4 Mo": 6, "B to 5 Mo": 2}, "contacts_of_bonding_length_between_copies": {"B–B": 26}, "it_rebuilds_the_face": "It moves atoms of the slab by up to about 1.2 Å."}, "search": "The learned potential PET-MAD began 18 scans and 40 guesses with the bonds half made, and refined the lowest. DFT tried 2 of its lowest paths, and a lower one may exist. Moves between sites are taken to be faster than the step.", "known_errors": ["Against 15 barriers of small molecules on Ru, Rh, Ir and NiAl, derived from measurements (three are those of functionals that match molecular beams, one of them RPBE), the mean absolute error was 0.41 eV (46% of the mean size) in rev-vdW-DF2, 0.50 (55%) in r²SCAN+rVV10, 0.35 (39%) in optB88-vdW and 0.16 (18%) in RPBE. On average rev-vdW-DF2 put the 7 from the gas 0.56 eV (77%) too low, the 5 splittings on the surface 0.29 eV (31%) too low and the 3 recombinations 0.28 eV (22%) too high. In rev-vdW-DF2, 29 differences between them of over 0.2 eV (0.87 on average) were 58% off, and 86% had the right sign. So rev-vdW-DF2 missed our pass mark (0.2 eV and 25%, with differences under 50% off and 85% right in sign). RPBE met it. Trends between faces are barely tested. No measured case had a halogen, a precursor or a large ligand, or was on Mo or a silicide.", "In all 26 whole reactions that were checked against tabulated enthalpies (of metal halides, carbonyls and RuO₄), all four methods put the way from the gaseous precursor to the film too far uphill, by a mean 1.6 to 1.9 eV a molecule (47% to 57% of the mean size). Their spread doesn't show this error, and how it's shared among the steps is unknown.", "That check is of clean faces. Among spectators only two values were checked, water's binding among O on Ru and CO's barrier to burning among O on Rh (with 0.44 of a layer, against the measured 0.5), and the mean absolute error was 0.18 eV (20% of the mean size) in rev-vdW-DF2, 0.33 (37%) in r²SCAN+rVV10, 0.18 (21%) in optB88-vdW and 0.27 (30%) in RPBE. These are too few for a pass.", "A lower arrangement may exist. A fragment that is no step's reactant has seldom had such a start.", "Of 161 random states and tops on covered faces, a search twice as long from another seed found one lower by over 0.1 eV for 29 (18%), by 1.12 eV at most, and only a higher one for 25. It found one for 1 of the 2 that had none.", "In 14 random cases with no spin in the narrower cells, VASP's r²SCAN+rVV10 gave the saddles' heights over their two ends within 0.008 eV of this program's on average (1.0% of their mean size), and 0.04 eV at worst."], "outcome": "In DFT a rough band between a minimum of the reactants and one of the products showed no saddle above both, so the top is the highest minimum on it.", "top_above_the_reactants_eV": {"covered": {"rev-vdW-DF2": 0.15, "r²SCAN+rVV10": 0.22, "optB88-vdW": 0.04, "RPBE": -0.31, "range": "0.53 eV, 294% of their mean size (0.18 eV without RPBE)"}, "clean": {"rev-vdW-DF2": 0.19, "r²SCAN+rVV10": 0.18, "optB88-vdW": 0.2, "RPBE": 0.15}}, "top_above_the_free_molecule_eV": {"covered": {"rev-vdW-DF2": -3.58, "r²SCAN+rVV10": -3.69, "optB88-vdW": -3.6, "RPBE": -1.82, "range": "1.87 eV, 59% of their mean size (0.11 eV without RPBE)", "signs": "agree"}, "clean": {"rev-vdW-DF2": -6.87, "r²SCAN+rVV10": -7.64, "optB88-vdW": -6.7, "RPBE": -4.66}}, "rise_of_the_top_from_the_clean_face_eV": {"rev-vdW-DF2": 3.3, "r²SCAN+rVV10": 3.95, "optB88-vdW": 3.1, "RPBE": 2.84, "range": "1.11 eV, 34% of their mean size (0.85 eV without RPBE)", "signs": "agree"}, "rates": {"about": "By transition-state theory, at kT/h over the highest in free energy of the top and the two sides, with no tunnelling, diffusion or count of equivalent paths. Where two fragments meet, a constant is per site, and is to be multiplied by both coverages. The adsorbate's atoms vibrate harmonically on a rigid slab, with imaginary modes and those under 50 cm⁻¹ raised to that, which understates the entropy of what is loosely bound. They leave out the layer's own vibrations and the entropy of its arrangements. The products apart have no energy here, so no rise to them is counted.", "°C": [200, 300, 400], "forward": {"rev-vdW-DF2_zero_point_change_to_the_top_eV": 0.0, "rev-vdW-DF2_prefactor_over_the_top_at_300_°C_per_s": "3.1e+13", "log10_rate_constant_per_s": {"rev-vdW-DF2": [11.8, 12.2, 12.4], "r²SCAN+rVV10": [11.1, 11.6, 12.0], "optB88-vdW": [13.0, 13.1, 13.1], "RPBE": [13.0, 13.1, 13.1], "range": [1.9, 1.5, 1.1], "range_without_RPBE": [1.9, 1.5, 1.1]}}, "from_the_gas": {"about": "Of an ideal gas that is trapped at every collision, and then either leaves or takes this step, on 15 sites a nm².", "collisions_per_site_and_s_at_10_Pa": [4100.0, 3800.0, 3500.0], "log10_chance_per_collision": {"rev-vdW-DF2": [0.0, 0.0, 0.0], "r²SCAN+rVV10": [0.0, 0.0, 0.0], "optB88-vdW": [0.0, 0.0, 0.0], "RPBE": [0.0, 0.0, 0.0], "range": [0.0, 0.0, 0.0], "range_without_RPBE": [0.0, 0.0, 0.0]}}}, "in_rev-vdW-DF2": {"apart": {"MoO2I2*": "Mo to 4 B and 3 Mo; I to 2 Mo; O to 3 Mo; O to 1 B"}, "along_the_path": {"before": {"eV_against_the_top_on_the_structures_mesh": 0.0, "parting_Mo1–I3_Å": 2.93, "bonded": "Mo to 2 B and 1 Mo; I to 1 Mo (×2); O to 1 B"}, "top": {"eV_against_the_top_on_the_structures_mesh": 0.0, "parting_Mo1–I3_Å": 2.93, "bonded": "Mo to 2 B and 1 Mo; I to 1 Mo (×2); O to 1 B"}, "after": {"eV_against_the_top_on_the_structures_mesh": -0.08, "parting_Mo1–I3_Å": 4.13, "bonded": "Mo to 1 B and 1 Mo; I to 1 Mo; I to 3 Mo; O to 1 B"}}, "at_the_top": {"bonds_to_the_slab_Å": {"Mo1–B(l)": [2.15, 2.76], "Mo1–Mo(s)": [2.92], "I2–Mo(s)": [2.73], "I3–Mo(s)": [2.91], "O5–B(l)": [1.38]}, "own_bonds_Å": {"Mo1–I2": 2.88, "Mo1–I3": 2.93, "Mo1–O4": 1.68, "Mo1–O5": 1.92}, "bader_charge_e": -1.0, "bader_charges_e": {"Mo1": 1.67, "I2": -0.29, "I3": -0.34, "O4": -0.72, "O5": -1.3}, "work_function_eV": {"the_layer_alone": 5.0, "with_it": 5.29}, "wavenumbers_cm-1": "34 50 65 68 92 108 125 152 173 210 247 295 453 774 966", "structure_Å": "Mo1 0.00 0.00 2.27; I2 1.75 2.20 2.91; I3 -2.07 2.07 2.14; O4 0.80 -0.77 3.54; O5 -1.41 -1.21 1.76; Mo(s) 1.83 1.24 0.37; B(l) 0.09 0.13 -0.48; B(l) 1.06 -0.85 0.60; Mo(s) -0.77 2.17 -0.46; B(l) -1.78 -1.76 0.55"}}, "notes": ["Where a top lies below the reactants or the products, the barrier is only the rise to the higher of those."], "doubts": ["Some of these results are doubtful; see the notes after them."], "notes_on_the_results": {"doubts": ["On PET-MAD 17 of 112 starts of MoO2I2* broke up, so it may split as it lands. Its state is only the lowest that stayed whole.", "On PET-MAD 84 of 112 starts of MoO2I2* on the clean face broke up, so it may split as it lands. Its state is only the lowest that stayed whole."]}, "run_times": ["a search for a fragment's layers with the learned potential PET-MAD (92 atoms): 2,033 s on 16 vCPUs (AMD EPYC).", "anneals by molecular dynamics, and relaxations with a learned potential, and not DFT (84 atoms): 122 s on one shared H100.", "relaxations with a learned potential, and not DFT (84 atoms): 2 s on one shared H100.", "rev-vdW-DF2 relaxation of a slab in our DFT code, 5 runs (84 atoms): 83 to 237 s each on 16 vCPUs (AMD EPYC, Intel Xeon).", "rev-vdW-DF2 single point on a slab in our DFT code, with a search for lower electronic states, 4 runs (84 to 89 atoms): 40 to 682 s each on 16 vCPUs (AMD EPYC, Intel Xeon).", "a search for a fragment's poses with the learned potential PET-MAD (89 atoms): 1,177 s on 16 vCPUs (AMD EPYC).", "a search for a step's saddles with the learned potential PET-MAD (89 atoms): 767 s on 16 vCPUs (AMD EPYC).", "rev-vdW-DF2 search for a saddle and its ends in our DFT code, with the learned potential PET-MAD choosing the steps (89 atoms): 2,484 s on 16 vCPUs (AMD EPYC).", "r²SCAN+rVV10 single point on a slab in our DFT code, with a search for lower electronic states, 2 runs (84 to 89 atoms): 192 to 336 s each on 16 vCPUs (AMD EPYC).", "optB88-vdW single point on a slab in our DFT code, with a search for lower electronic states, 2 runs (84 to 89 atoms): 105 to 144 s each on 16 vCPUs (Intel Xeon).", "RPBE single point on a slab in our DFT code, with a search for lower electronic states, 2 runs (84 to 89 atoms): 61 to 69 s each on 16 vCPUs (AMD EPYC, Intel Xeon).", "rev-vdW-DF2 force constants of an adsorbate by finite differences in our DFT code (89 atoms): 1,140 s on 16 vCPUs (Intel Xeon)."]}